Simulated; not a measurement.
{"series": "Wet etching by HCl, with 3 further water molecules: MO(OH)₂–OMO(OH)₂", "what_changes": "the element M", "about": "These values are gathered from the members' own records, and the series may have further members that aren't given here. A pair of members is compared in the methods that have both. The methods disagree on it if two put it in opposite orders, each by more than any stated margin, and it's otherwise too close to tell if one is within that margin. Signs are counted likewise. A percentage is null where the mean size is within the margin. Agreement between methods doesn't show that they're right.", "quantities": [{"quantity": "the free-energy barrier at 25 °C, in kJ/mol, as the largest rise from the separate reactants, their complex or an intermediate", "methods_and_checks": ["Each cluster is a free molecule, whose name gives the bond that breaks after a dash, or as atoms 1 and 2 of its SMILES, and one step's rate isn't a film's etch rate. The functionals' values are def2-TZVPD single points by PySCF 2.15.1, in SMD water unless another continuum is named, on B3LYP-D4's structures, which a learned potential proposed, and with B3LYP-D4's vibrations. Any CCSD(T) is Psi4 1.11's DLPNO, with MP2's correction to the basis limit and ωB97M-V's solvation. The separate reactants are the cluster alone, and the etchant with its waters, each at 1 mol/L but for water, which is pure. Every method's barrier is along the path whose top is the lowest found by ωB97M-V, though it may start from a minimum beside that path, and every method's highest free energy is on that same path, which needn't be the lowest by the other methods. These calculations missed their check against measurements. ωB97M-V's barriers are 13 kJ/mol (17%) off on average for molecules in water, and order 49 of 53 clearly different pairs rightly, but its differences are about as far off as the measured ones are large. Against films' etch rates it's 27 kJ/mol (30%) off for Si, Ge and their compounds, and 44 (54%) too low for metals' oxides. It orders only 24 of 35 clear pairs of films rightly, and wrongly makes nitride faster than silica in dilute HF, and Ge slower than Si in H₂O₂.", "A metal starts with at most four neighbours here, fewer than it has in many solids, and so may react far more easily than its film. Its levels include its uptake of water, which is taken to be fast, so they aren't like for like with a nonmetal's. It can take up only the case's own few waters, which it shares with any second metal, so it may still have too few.", "The etchant's parts start together, and the cost of bringing them together from a dilute bath is left out."], "members": [{"member": "VO(OH)₂–OVO(OH)₂", "note": "Binding first. Its zero leaves out the coming together of Cl⁻ and H₃O⁺ from a dilute bath, whose free energy is +22 kJ/mol by ωB97M-V at 1 mol/L, from three waters round each. Its record lists a doubt.", "ωB97M-V": 47.7, "PBE0-D3(BJ)": 55.1, "r²SCAN-D4": 55.8, "LC-ωPBE-D3(BJ)": 50.3, "ωB97M-V in C-PCM": 52.1}, {"member": "NbO(OH)₂–ONbO(OH)₂", "note": "Binding first. Its zero leaves out the coming together of Cl⁻ and H₃O⁺ from a dilute bath, whose free energy is +22 kJ/mol by ωB97M-V at 1 mol/L, from three waters round each.", "ωB97M-V": 37.5, "PBE0-D3(BJ)": 32.3, "r²SCAN-D4": 34.4, "LC-ωPBE-D3(BJ)": 33.9, "ωB97M-V in C-PCM": 41.8}, {"member": "TaO(OH)₂–OTaO(OH)₂", "note": "Binding first. Its zero leaves out the coming together of Cl⁻ and H₃O⁺ from a dilute bath, whose free energy is +22 kJ/mol by ωB97M-V at 1 mol/L, from three waters round each. Its record lists a doubt.", "ωB97M-V": 64.0, "PBE0-D3(BJ)": 58.3, "r²SCAN-D4": 61.4, "LC-ωPBE-D3(BJ)": 66.1, "ωB97M-V in C-PCM": 94.6}], "agreement": {"margin": 4.0, "all methods": {"on_each_member's_sign": {"agree": 3, "disagree": 0}, "on_each_pair's_order": {"agree": 2, "disagree": 0, "too_close_to_tell": 1}}, "PBE0-D3(BJ) against ωB97M-V": {"on_each_member's_sign": {"agree": 3, "disagree": 0}, "on_each_pair's_order": {"agree": 2, "disagree": 0, "too_close_to_tell": 1}, "mean_difference": -1.17, "mean_absolute_difference_as_percent_of_the_mean_size": 12.3, "mean_absolute_difference_in_changes_between_members_as_percent_of_their_mean_size": 49.4}, "r²SCAN-D4 against ωB97M-V": {"on_each_member's_sign": {"agree": 3, "disagree": 0}, "on_each_pair's_order": {"agree": 3, "disagree": 0}, "mean_difference": 0.8, "mean_absolute_difference_as_percent_of_the_mean_size": 9.2, "mean_absolute_difference_in_changes_between_members_as_percent_of_their_mean_size": 42.3}, "LC-ωPBE-D3(BJ) against ωB97M-V": {"on_each_member's_sign": {"agree": 3, "disagree": 0}, "on_each_pair's_order": {"agree": 3, "disagree": 0}, "mean_difference": 0.367, "mean_absolute_difference_as_percent_of_the_mean_size": 5.6, "mean_absolute_difference_in_changes_between_members_as_percent_of_their_mean_size": 23.4}, "ωB97M-V in C-PCM against ωB97M-V": {"on_each_member's_sign": {"agree": 3, "disagree": 0}, "on_each_pair's_order": {"agree": 3, "disagree": 0}, "mean_difference": 13.1, "mean_absolute_difference_as_percent_of_the_mean_size": 26.3, "mean_absolute_difference_in_changes_between_members_as_percent_of_their_mean_size": 99.2}}}, {"quantity": "the path's highest free energy above the separate reactants at 25 °C, in kJ/mol", "methods_and_checks": ["Each cluster is a free molecule, whose name gives the bond that breaks after a dash, or as atoms 1 and 2 of its SMILES, and one step's rate isn't a film's etch rate. The functionals' values are def2-TZVPD single points by PySCF 2.15.1, in SMD water unless another continuum is named, on B3LYP-D4's structures, which a learned potential proposed, and with B3LYP-D4's vibrations. Any CCSD(T) is Psi4 1.11's DLPNO, with MP2's correction to the basis limit and ωB97M-V's solvation. The separate reactants are the cluster alone, and the etchant with its waters, each at 1 mol/L but for water, which is pure. Every method's barrier is along the path whose top is the lowest found by ωB97M-V, though it may start from a minimum beside that path, and every method's highest free energy is on that same path, which needn't be the lowest by the other methods. These calculations missed their check against measurements. ωB97M-V's barriers are 13 kJ/mol (17%) off on average for molecules in water, and order 49 of 53 clearly different pairs rightly, but its differences are about as far off as the measured ones are large. Against films' etch rates it's 27 kJ/mol (30%) off for Si, Ge and their compounds, and 44 (54%) too low for metals' oxides. It orders only 24 of 35 clear pairs of films rightly, and wrongly makes nitride faster than silica in dilute HF, and Ge slower than Si in H₂O₂.", "A metal starts with at most four neighbours here, fewer than it has in many solids, and so may react far more easily than its film. Its levels include its uptake of water, which is taken to be fast, so they aren't like for like with a nonmetal's. It can take up only the case's own few waters, which it shares with any second metal, so it may still have too few.", "The etchant's parts start together, and the cost of bringing them together from a dilute bath is left out."], "members": [{"member": "VO(OH)₂–OVO(OH)₂", "ωB97M-V": 47.7, "PBE0-D3(BJ)": 49.1, "r²SCAN-D4": 50.9, "LC-ωPBE-D3(BJ)": 50.3, "ωB97M-V in C-PCM": 52.1}, {"member": "NbO(OH)₂–ONbO(OH)₂", "ωB97M-V": -18.5, "PBE0-D3(BJ)": 4.7, "r²SCAN-D4": -9.4, "LC-ωPBE-D3(BJ)": -15.1, "ωB97M-V in C-PCM": -45.4}, {"member": "TaO(OH)₂–OTaO(OH)₂", "ωB97M-V": -56.0, "PBE0-D3(BJ)": -31.0, "r²SCAN-D4": -47.1, "LC-ωPBE-D3(BJ)": -54.7, "ωB97M-V in C-PCM": -84.3}], "agreement": {"margin": 4.0, "all methods": {"on_each_member's_sign": {"agree": 2, "disagree": 1}, "on_each_pair's_order": {"agree": 3, "disagree": 0}}, "PBE0-D3(BJ) against ωB97M-V": {"on_each_member's_sign": {"agree": 2, "disagree": 1}, "on_each_pair's_order": {"agree": 3, "disagree": 0}, "mean_difference": 16.5, "mean_absolute_difference_as_percent_of_the_mean_size": 40.6, "mean_absolute_difference_in_changes_between_members_as_percent_of_their_mean_size": 22.8}, "r²SCAN-D4 against ωB97M-V": {"on_each_member's_sign": {"agree": 3, "disagree": 0}, "on_each_pair's_order": {"agree": 3, "disagree": 0}, "mean_difference": 7.07, "mean_absolute_difference_as_percent_of_the_mean_size": 17.3, "mean_absolute_difference_in_changes_between_members_as_percent_of_their_mean_size": 5.7}, "LC-ωPBE-D3(BJ) against ωB97M-V": {"on_each_member's_sign": {"agree": 3, "disagree": 0}, "on_each_pair's_order": {"agree": 3, "disagree": 0}, "mean_difference": 2.43, "mean_absolute_difference_as_percent_of_the_mean_size": 6.0, "mean_absolute_difference_in_changes_between_members_as_percent_of_their_mean_size": 2.0}, "ωB97M-V in C-PCM against ωB97M-V": {"on_each_member's_sign": {"agree": 3, "disagree": 0}, "on_each_pair's_order": {"agree": 3, "disagree": 0}, "mean_difference": -16.9, "mean_absolute_difference_as_percent_of_the_mean_size": 48.8, "mean_absolute_difference_in_changes_between_members_as_percent_of_their_mean_size": 31.5}}}, {"quantity": "the free energy of the whole reaction with the neutral reagent, between separate molecules with no explicit water at 25 °C, in kJ/mol", "methods_and_checks": ["Each cluster is a free molecule, whose name gives the bond that breaks after a dash, or as atoms 1 and 2 of its SMILES, and one step's rate isn't a film's etch rate. The functionals' values are def2-TZVPD single points by PySCF 2.15.1, in SMD water unless another continuum is named, on B3LYP-D4's structures, which a learned potential proposed, and with B3LYP-D4's vibrations. Any CCSD(T) is Psi4 1.11's DLPNO, with MP2's correction to the basis limit and ωB97M-V's solvation. The separate reactants are the cluster alone, and the etchant with its waters, each at 1 mol/L but for water, which is pure.", "Against eight measured equilibria, ωB97M-V's net reactions are 28 kJ/mol (109%) too favourable for the four in which HF replaces a borate's OH, and 6 (47%) off on average for the rest."], "members": [{"member": "VO(OH)₂–OVO(OH)₂", "ωB97M-V": -18.6, "PBE0-D3(BJ)": -19.4, "r²SCAN-D4": -17.3, "LC-ωPBE-D3(BJ)": -15.0, "CCSD(T)": -12.7, "ωB97M-V in C-PCM": -13.0}, {"member": "NbO(OH)₂–ONbO(OH)₂", "ωB97M-V": -17.2, "PBE0-D3(BJ)": -19.9, "r²SCAN-D4": -19.0, "LC-ωPBE-D3(BJ)": -12.9, "CCSD(T)": -12.5, "ωB97M-V in C-PCM": -14.5}, {"member": "TaO(OH)₂–OTaO(OH)₂", "ωB97M-V": -10.1, "PBE0-D3(BJ)": -14.3, "r²SCAN-D4": -13.2, "LC-ωPBE-D3(BJ)": -6.6, "CCSD(T)": -5.7, "ωB97M-V in C-PCM": -8.8}], "agreement": {"margin": 4.0, "all methods": {"on_each_member's_sign": {"agree": 3, "disagree": 0}, "on_each_pair's_order": {"agree": 2, "disagree": 0, "too_close_to_tell": 1}}, "PBE0-D3(BJ) against ωB97M-V": {"on_each_member's_sign": {"agree": 3, "disagree": 0}, "on_each_pair's_order": {"agree": 2, "disagree": 0, "too_close_to_tell": 1}, "mean_difference": -2.57, "mean_absolute_difference_as_percent_of_the_mean_size": 16.8, "mean_absolute_difference_in_changes_between_members_as_percent_of_their_mean_size": 40.0}, "r²SCAN-D4 against ωB97M-V": {"on_each_member's_sign": {"agree": 3, "disagree": 0}, "on_each_pair's_order": {"agree": 2, "disagree": 0, "too_close_to_tell": 1}, "mean_difference": -1.2, "mean_absolute_difference_as_percent_of_the_mean_size": 13.5, "mean_absolute_difference_in_changes_between_members_as_percent_of_their_mean_size": 51.8}, "LC-ωPBE-D3(BJ) against ωB97M-V": {"on_each_member's_sign": {"agree": 3, "disagree": 0}, "on_each_pair's_order": {"agree": 2, "disagree": 0, "too_close_to_tell": 1}, "mean_difference": 3.8, "mean_absolute_difference_as_percent_of_the_mean_size": 24.8, "mean_absolute_difference_in_changes_between_members_as_percent_of_their_mean_size": 9.4}, "CCSD(T) against ωB97M-V": {"on_each_member's_sign": {"agree": 3, "disagree": 0}, "on_each_pair's_order": {"agree": 2, "disagree": 0, "too_close_to_tell": 1}, "mean_difference": 5.0, "mean_absolute_difference_as_percent_of_the_mean_size": 32.7, "mean_absolute_difference_in_changes_between_members_as_percent_of_their_mean_size": 17.6}, "ωB97M-V in C-PCM against ωB97M-V": {"on_each_member's_sign": {"agree": 3, "disagree": 0}, "on_each_pair's_order": {"agree": 2, "disagree": 0, "too_close_to_tell": 1}, "mean_difference": 3.2, "mean_absolute_difference_as_percent_of_the_mean_size": 20.9, "mean_absolute_difference_in_changes_between_members_as_percent_of_their_mean_size": 50.6}}}]}